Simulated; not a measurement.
{"formula": "Ba2Sr2BiSbO", "space_group": "I4mm", "property": "lattice thermal conductivity", "of": {"temperature_K": 300}, "method": {"name": "the phonons' Boltzmann equation with three-phonon, four-phonon and isotope scattering, and wave-like tunnelling between branches, on forces from r²SCAN+rVV10", "program": "The DFT code, phono3py 4.13 and FourPhonon 1.3, with our own scripts for the force constants", "known_error": "In our test of r²SCAN near 300 K on 7 crystals with such strongly damped phonons, it was typically a factor of 1.4 from the measured value, and mostly too low."}, "notes": ["Bi and Sb are ordered here on sites with like surroundings, over which a real sample may mix them at random. The conductivity is the ordered model's. Scattering by disorder is left out, so the disordered alloy's may be several times lower, above all where it mixes unlike masses.", "The conductivity is a mean over directions, for the perfect lattice as it is at 0 K, whether or not that survives to this temperature.", "The force constants were fitted to the forces in 148 randomly displaced supercells, with Born charges found by perturbation theory with r²SCAN.", "The strongest bonds set the cubic forces' share, which says little of a loosely held atom.", "The carriers' medians are weighted by the heat that each mode carries, and that of the free path needn't be the product of the other two. These medians follow whichever modes still carry the heat, so more scattering can raise them.", "The carriers' speed along a direction is only its part that way, and the figures that name no direction are of the mean.", "Branches are counted from the lowest at each wavevector.", "The phonons' mesh has 1,350 wavevectors, and a listed mode's share of the heat is that of all its equivalent wavevectors together. The modes nearest Γ also stand for the longer waves that the mesh misses, so their shares, and those of the lowest frequencies, depend on the mesh. The four-phonon rates are sampled at random, so the lifetime and share of a mode that is scattered mostly that way can be far off.", "Tunnelling between branches is in the conductivity, and is left out of the shares of the heat and of the medians.", "An element's sites are numbered in the order in which the structure lists them.", "Wavevectors q are in the reciprocal axes of the conventional cell.", "The vibrations are calculated without spin–orbit coupling, which can shift them with such heavy atoms.", "The remaining notes are on the crystal's structure and ground state.", "The ground state's two gaps alone don't show whether spin–orbit coupling has inverted the bands.", "Without spin–orbit coupling, the gap in r²SCAN+rVV10 of a compound of Pb, Bi or Po can be far wider than the real one, as it is in PbTe and Bi₂Te₃.", "With spin–orbit coupling a gap in r²SCAN+rVV10 is usually too narrow, unless the bands are inverted, so it needn't be nearer the real one than the gap without."], "caution": "Some of these results are doubtful; see the notes after them.", "values": {"conductivity_W_per_m_K": 1.6, "conductivity_by_axis_W_per_m_K": {"a": 1.9, "b": 1.9, "c": 0.87}, "isotopically_pure_conductivity_W_per_m_K": 1.6, "conductivity_in_100_nm_grains_W_per_m_K": 1.1, "conductivity_by_axis_within_one_100_nm_grain_W_per_m_K": {"a": 1.5, "b": 1.5, "c": 0.53}, "frequency_below_which_heat_is_carried_in_100_nm_grains_cm-1": {"50%": 55, "90%": 164}, "percent_of_heat_by_the_lowest_three_branches_in_100_nm_grains": 53, "lattice_thermal_diffusivity_mm2_per_s": 1.3, "isochoric_heat_capacity_MJ_per_m3_K": 1.2, "heat_carriers": {"median_free_path_nm": 22, "median_speed_km_per_s": 1.9, "median_lifetime_ps": 11, "percent_of_heat_capacity_that_carries_half_the_heat": 1.2}, "heat_carriers_along_the_best_direction": {"median_speed_km_per_s": 1.5, "median_lifetime_ps": 8.7, "percent_of_heat_capacity_that_carries_half_the_heat": 1.1}, "heat_carriers_along_the_worst_direction": {"median_speed_km_per_s": 1.5, "median_lifetime_ps": 23, "percent_of_heat_capacity_that_carries_half_the_heat": 0.12}, "frequency_below_which_heat_is_carried_cm-1": {"50%": 34, "90%": 140}, "percent_of_heat_by_frequency_cm-1": {"0 to 25": 34, "25 to 50": 26, "50 to 75": 14, "75 to 100": 5, "100 to 125": 8, "125 to 150": 5, "150 to 175": 2, "175 to 200": 1, "200 to 225": 0, "225 to 250": 0, "over 250": 5}, "percent_of_heat_by_branch": {"1": 25, "2": 24, "3": 16, "4": 3, "5": 3, "6": 2, "7 to 21": 27}, "modes_that_carry_the_most_heat": [{"branch": 1, "at": "q = (1/15, 0, 0)", "equivalent_wavevectors": 4, "frequency_cm-1": 8, "speed_km_per_s": 1.9, "lifetime_ps": 280, "percent_of_heat": 6.0}, {"branch": 3, "at": "q = (1/15, 0, 1/3)", "equivalent_wavevectors": 8, "frequency_cm-1": 25, "speed_km_per_s": 3.2, "lifetime_ps": 23, "percent_of_heat": 3.0}, {"branch": 2, "at": "q = (1/15, 0, 1/3)", "equivalent_wavevectors": 8, "frequency_cm-1": 16, "speed_km_per_s": 2.2, "lifetime_ps": 42, "percent_of_heat": 2.7}, {"branch": 2, "at": "q = (0, 0, 1/3)", "equivalent_wavevectors": 2, "frequency_cm-1": 11, "speed_km_per_s": 1.7, "lifetime_ps": 180, "percent_of_heat": 2.4}, {"branch": 1, "at": "q = (0, 0, 1/3)", "equivalent_wavevectors": 2, "frequency_cm-1": 11, "speed_km_per_s": 1.7, "lifetime_ps": 180, "percent_of_heat": 2.4}, {"branch": 1, "at": "q = (1/15, 1/15, 0)", "equivalent_wavevectors": 4, "frequency_cm-1": 12, "speed_km_per_s": 1.9, "lifetime_ps": 120, "percent_of_heat": 2.3}, {"branch": 2, "at": "q = (1/15, 0, 0)", "equivalent_wavevectors": 4, "frequency_cm-1": 12, "speed_km_per_s": 2.6, "lifetime_ps": 56, "percent_of_heat": 2.1}, {"branch": 3, "at": "q = (1/15, 0, 0)", "equivalent_wavevectors": 4, "frequency_cm-1": 16, "speed_km_per_s": 3.7, "lifetime_ps": 25, "percent_of_heat": 1.9}], "heat_capacity_weighted_anharmonic_linewidth_percent_of_frequency": 5.5, "that_linewidth_without_four_phonon_scattering_percent": 2.9, "cubic_forces_at_classical_thermal_displacements_percent_of_harmonic": 17, "four_phonon_percent_of_heat_carrying_phonons_scattering": 21, "tunnelling_percent_of_conductivity": 7}, "structure": {"cell": {"a": 5.078, "c": 18.033}, "sites": [["Ba", "2a", 0, 0, 0], ["Ba", "2a", 0, 0, 0.3345], ["Sr", "4b", 0, 0.5, 0.1631], ["Bi", "2a", 0, 0, 0.798], ["Sb", "2a", 0, 0, 0.5322], ["O", "2a", 0, 0, 0.1591]], "relaxed_in": "r²SCAN+rVV10", "starting_structure": "a calculated one from the Open Quantum Materials Database"}, "ground_state": {"method": "r²SCAN+rVV10", "program": "dft", "energy_above_hull_meV_per_atom": 0, "magnetic_order": "none"}, "notes_on_the_results": {"notes": ["The conductivity would be 39% higher without four-phonon scattering, and 2% lower in the relaxation-time approximation.", "Our own correction for the longest sound waves, which phono3py's mesh samples poorly, gives 11% of the conductivity.", "The grains' walls are taken to scatter every phonon. The conductivity in grains includes 0.11 W/(m K) of tunnelling, which was calculated again with the walls' scattering added to the modes' widths. The values by axis within one grain include tunnelling.", "Tunnelling isn't calculated again for the mean values without four-phonon scattering and with one isotope of each element, but is held at 0.11 W/(m K).", "By the fitted force constants, the lowest optical mode at Γ is 54 cm⁻¹, moving the atoms mostly perpendicular to c, with 44% of its kinetic energy on Ba (30% on Ba1 and 14% on Ba2), 36% on Bi and 19% on Sb; and the lowest mode of the waves that double the cell, at the zone-boundary point q = (0, 0, 1), is 25 cm⁻¹, moving the atoms mostly perpendicular to c, with 33% of its kinetic energy on Bi, 25% on Sr, 25% on Ba (13% on Ba2 and 12% on Ba1) and 15% on Sb. Under 40 cm⁻¹ the fit can be off by tens of cm⁻¹, and can hide a weak instability. A mode can be low because its atoms are heavy, so these shares needn't show which atom is held most loosely.", "At 300 K its phonons are strongly damped. Heat then also shifts their frequencies, which is left out, and can change the value by a third or more.", "A separate calculation of its harmonic spectrum, by frozen waves, found no imaginary mode at its own wavevectors."]}, "run_times": {"this_property": ["Drawing of randomly displaced supercells: 1 s on 4 vCPUs (AMD EPYC).", "r²SCAN+rVV10 single point, 120 runs: from 8 s (28 atoms, 2×2×2 k-mesh) to 21 s (35 atoms, 8 k-points) on 16 vCPUs (AMD EPYC), summing to 26 min.", "r²SCAN+rVV10 single point, 32 runs (21 atoms, 12 k-points): 19 to 27 s each on 4 vCPUs (AMD EPYC), summing to 13 min.", "r²SCAN DFPT permittivity and Born charges with their ground state (7 atoms, 243 k-points, further k-points of its own for the field's response): 2.0 min on 16 vCPUs (AMD EPYC).", "phono3py and FourPhonon, phonon Boltzmann transport with three-phonon scattering and randomly sampled four-phonon processes, after a fit of force constants to given forces (7 atoms, 1,350 three-phonon q-points): 3.6 min on 16 vCPUs (AMD EPYC).", "Together these used 9.3 vCPU-hours."]}}